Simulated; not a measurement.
{"formula": "BaMgBr4", "space_group": "I4_1/a", "property": "band gap", "method": {"name": "HSE06, without phonons or spin–orbit coupling, but for the values that name the coupling", "program": "dft"}, "structure": {"origin_choice": 2, "cell": {"a": 7.133, "c": 15.659}, "sites": [["Ba", "4a", 0, 0.25, 0.125], ["Mg", "4b", 0, 0.25, 0.625], ["Br", "16f", 0.1588, 0.0045, 0.2909]], "relaxed_in": "r²SCAN+rVV10", "starting_structure": "a calculated one from the Alexandria database"}, "values": {"band_gap_eV": 5.52, "gap_type": "direct", "valence_top_at": "Γ", "conduction_bottom_at": "Γ", "least_direct_gap_eV": 5.52, "band_gap_with_spin_orbit_eV": 5.44}, "ground_state": {"method": "r²SCAN+rVV10", "program": "dft", "energy_above_hull_meV_per_atom": 49, "band_gap_eV": 4.98, "magnetic_order": "none"}, "notes_on_the_results": {"notes": ["The gap with spin–orbit coupling is HSE06's, less the 0.08 eV that the coupling takes from the gap in r²SCAN on this structure."], "on_the_method": {"known_error": "In our tests on ten ionic halides to which it gave 4 to 6 eV, HSE06 was 1.1 to 2.6 eV narrower than the measured band gap."}}, "run_times": {"this_property": ["HSE06 single point with band energies (12 atoms, 16 k-points, bands at 3 k-points): 7 s on 16 vCPUs (AMD EPYC).", "r²SCAN single point, 2 runs (12 atoms): 6 s (32 k-points) and 13 s (128 k-points) on 4 vCPUs (Intel Xeon).", "r²SCAN single point with band energies, 2 runs (12 atoms, 32 k-points): 7 s (bands at 3 k-points) and 15 s (bands at 24 k-points) on 4 vCPUs (Intel Xeon).", "r²SCAN+SOC single point with band energies (12 atoms, 32 k-points, with a search for the band edges over many further k-points): 17 s on 16 vCPUs (Intel Xeon).", "Together these used 9.1 vCPU-minutes.", "Of these, the runs added for a study of the band edges with spin–orbit coupling (methods run: r²SCAN, r²SCAN+SOC) used 7.3 vCPU-minutes.", "A calculation may also rest on runs that weren't added for it."]}}